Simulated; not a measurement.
{"material": "amorphous Hf₅₁Al₄₉ oxynitride with 36% N", "nominal_atomic_percent": {"Al": 19.7, "Hf": 20.5, "N": 21.53, "O": 38.27}, "how_its_cells_were_made": "The learned potential PET-MAD-S 1.6 cooled 6 melts of about 102 atoms (starting temperature 4200 to 4400 K) at 93 to 98 K/ps, with its pressure corrected to DFT's, to 45% of their starting temperature, and then to 300 K in a few ps. VASP, in r²SCAN+rVV10 without spin, then relaxed each glass's atoms and volume at 0 K. Springs kept the hot anions from pairing. So fast a quench leaves more disorder than a real glass has, and the composition may really crystallise or unmix.", "cell": "Number 4 of 6. One cell's values scatter about the glass's.", "atoms_in_the_cell": {"Al": 20, "Hf": 21, "N": 22, "O": 39}, "structure": {"method": "A learned potential's quench, last relaxed in r²SCAN+rVV10 by our DFT code.", "cubic_cell_side_angstrom": 10.519, "positions_angstrom": {"Al": [[8.87, 0.07, 6.32], [6.09, 1.07, 6.81], [6.74, 8.64, 7.93], [6.69, 8.92, 5.09], [8.72, 9.87, 3.32], [8.8, 6.68, 4.44], [3.07, 0.11, 9.81], [1.19, 5.65, 9.58], [4.6, 7.31, 5.44], [9.01, 9.0, 0.2], [3.06, 4.11, 0.45], [0.08, 7.69, 2.72], [1.09, 8.13, 5.49], [3.69, 8.11, 8.51], [5.64, 1.72, 0.4], [6.16, 3.47, 8.43], [6.78, 5.83, 6.75], [2.58, 6.24, 3.75], [7.92, 6.56, 1.61], [4.87, 6.82, 2.38]], "Hf": [[2.72, 9.68, 2.48], [3.81, 2.92, 5.95], [5.8, 1.39, 3.43], [0.85, 0.95, 5.5], [0.74, 9.53, 8.69], [5.81, 4.56, 0.82], [5.84, 9.26, 0.44], [3.62, 10.16, 6.3], [0.93, 4.53, 5.37], [0.28, 1.54, 0.81], [8.82, 4.07, 9.83], [2.83, 2.55, 2.77], [8.52, 2.7, 2.78], [2.64, 7.3, 0.72], [0.29, 4.75, 2.12], [9.59, 6.8, 7.8], [1.21, 2.69, 8.08], [8.45, 1.06, 8.94], [3.63, 5.36, 7.96], [6.04, 4.67, 3.95], [8.55, 3.52, 5.94]], "N": [[3.96, 5.65, 1.14], [6.42, 5.9, 2.35], [2.6, 6.8, 9.18], [10.51, 2.89, 6.44], [1.85, 4.59, 3.47], [7.06, 2.52, 9.79], [4.48, 8.47, 1.69], [1.94, 7.74, 2.79], [2.23, 9.43, 0.45], [2.84, 9.68, 8.21], [10.21, 5.14, 8.74], [7.86, 1.47, 7.01], [9.58, 3.34, 1.15], [7.56, 5.36, 5.13], [9.41, 6.23, 2.68], [1.0, 6.04, 0.79], [2.42, 4.16, 6.83], [10.38, 0.31, 7.42], [4.32, 2.9, 0.94], [6.6, 3.2, 2.29], [4.39, 6.2, 4.05], [1.98, 9.74, 5.15]], "O": [[10.2, 7.97, 4.46], [7.58, 9.74, 9.34], [0.52, 8.1, 7.19], [1.72, 1.28, 9.67], [2.56, 1.46, 6.92], [9.92, 8.08, 9.47], [6.3, 0.49, 1.55], [7.61, 6.94, 8.02], [4.5, 3.2, 4.03], [7.8, 8.18, 3.92], [1.65, 3.22, 1.2], [3.95, 0.78, 2.95], [4.91, 1.12, 5.45], [7.08, 10.49, 4.15], [9.7, 9.01, 1.95], [1.83, 6.52, 5.32], [3.8, 7.22, 6.99], [1.46, 0.95, 2.36], [7.57, 4.3, 7.68], [2.3, 4.19, 9.36], [2.15, 2.32, 4.69], [9.09, 0.9, 2.25], [7.92, 9.15, 6.52], [7.22, 2.69, 4.65], [9.77, 3.67, 4.06], [9.87, 0.01, 10.23], [7.56, 8.15, 0.85], [7.71, 5.43, 0.19], [6.19, 7.45, 6.17], [9.64, 0.2, 4.72], [4.78, 0.38, 10.08], [9.85, 5.75, 5.97], [5.13, 2.39, 7.55], [9.97, 2.41, 9.3], [5.16, 4.85, 6.53], [5.62, 9.97, 7.26], [5.34, 8.21, 9.19], [4.77, 9.0, 4.91], [5.16, 4.7, 9.22]]}}, "density": {"method": "The volume that VASP's r²SCAN+rVV10 gave after the learned potential's quench.", "known_error": "It was 4% from the measured density (root mean square) in 45 oxide glasses and dense films.", "g_per_cm3": 7.45}, "thermal_conductivity": {"method": "Calculated by the harmonic theory of Allen and Feldman, in r²SCAN+rVV10 without spin, by our plane-wave PAW DFT code. That relaxed the cell's atoms again at its volume, to 0.003 eV/Å, and found its force constants by perturbation theory, at 500 eV and Γ. They were interpolated to 4×4×4 wavevectors, with the long-ranged forces of the Born charges. A mode's diffusivity sums its couplings to the others by the heat flux, and we gave that sum's delta function a Gaussian's standard deviation of 1.3 meV, which is four spacings of the lower half of the modes. The modes have Bose–Einstein statistics, and the structure is frozen at every temperature. Anharmonicity, the long free paths of sound waves, any electrons' heat and a film's interfaces are left out.", "known_error": "It usually reads low, and it failed its check on films. For about 55 bulk oxide glasses at room temperature, it gave a median 0.8 of the measured value, and 0.65 to 1.1 for eight in ten. About a quarter of those were measured as diffusivities, which we multiplied by our own heat capacities. For 19 oxide and nitride films the median was 0.8 too, but that range was 0.5 to 1.6, and it predicted the changes between one laboratory's films no better than assuming none. In–Zn and In–Ga–Zn oxides read 0.45 to 0.75, and no oxide of Hf or Zr could be checked. Other temperatures are nearly unchecked, and the cold values can be much lower still, as Si₃N₄'s was at 100 K.", "at_300_k_w_per_m_k": 0.883, "along_x_y_and_z_at_300_k_w_per_m_k": [0.91, 0.884, 0.853], "by_temperature_w_per_m_k": {"100 K": 0.371, "150 K": 0.546, "200 K": 0.69, "250 K": 0.801, "300 K": 0.883, "400 K": 0.989, "500 K": 1.05, "600 K": 1.09}}, "dielectric_response": {"method": "Perturbation theory in r²SCAN+rVV10 by our DFT code, on a shifted 2×2×2 mesh, with the ions' part from the harmonic modes at Γ. One soft mode can dominate that part in a cell.", "known_error": "These weren't themselves checked against measurements. In 356 oxide cells both constants were a median 2% above those of a method in VASP, whose static constant erred by about 25% against measured oxides. That one was 1.6 to 1.8 times too high for five of nine films with much La or Zr, and only 0.4 to 0.6 of the four highest measured constants, those of Nb₂O₅, SrTa₂O₆, LaLuO₃ and a bismuth borate.", "electronic_dielectric_constant": 4.75, "static_dielectric_constant": 17.8, "mean_born_charges_e": {"Al": 2.89, "Hf": 4.69, "N": -2.89, "O": -2.38}}, "run_times": ["r²SCAN+rVV10 relaxation, perturbation theory with a field and Allen–Feldman sums in our DFT code (102 atoms): 569 s on 16 vCPUs (AMD EPYC)."]}